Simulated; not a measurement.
{"formula": "Ra2BiCmO6", "space_group": "C2/m", "property": "relaxed structure and formation energy", "method": {"name": "r²SCAN", "program": "dft", "known_error": "On compounds of Pa to Cm in our tests, with or without rVV10, it missed over 50 measured formation enthalpies by 0.07 to 0.08 eV per atom and 147 volumes by 2.2% on average."}, "notes": ["DFT took every step of the relaxation. No distortion of lower symmetry was looked for, except any that an order of spins or orbitals brings, so the crystal may be unstable against one.", "The values with spin–orbit coupling rest on a further run, with no atom moved and the spins started along c. All the others leave it out. With Pa to Cm we haven't tested the coupling's effect on the formation energy against measurement, and it can differ much between functionals and between programs.", "The hull is built from a list of measured and predicted phases of these elements, in the same method. Most of those were relaxed by a learned potential and then loosely by DFT, which in a few left the potential's cell as it was.", "In our tests the cohesive energies of Th to Cm missed by up to 1 eV per atom.", "Without spin–orbit coupling, which lowers free atoms of Tl, Pb, Bi and Po, the cohesive energy is too high.", "The density takes Cm's mass number as 247.", "A label such as O1 counts that element's sites, in the structure's order.", "Nearly all the compounds of Cm and Ra from which the hull is built are copies of like elements' compounds, so a missing competing phase is likelier than usual.", "Radium and curium have no stable isotopes, so this crystal is radioactive.", "Its gap is called direct or indirect in the zone of the magnetic cell, which is twice as large as the crystal's primitive cell and folds its bands.", "Its two gaps alone don't show whether spin–orbit coupling has inverted the bands.", "With spin–orbit coupling a gap in r²SCAN is usually too narrow, unless the bands are inverted, so it needn't be nearer the real one than the gap without.", "r²SCAN can choose the wrong magnetic order, or give one to a crystal that really has none."], "caution": "Some of these results are doubtful; see the notes after them.", "structure": {"cell": {"a": 10.778, "b": 6.22, "c": 6.238, "beta": 125.32}, "sites": [["Ra", "4i", 0.2503, 0, 0.7511], ["Bi", "2a", 0, 0, 0], ["Cm", "2d", 0, 0.5, 0.5], ["O", "4i", 0.2401, 0, 0.273], ["O", "8j", 0.0169, 0.2408, 0.777]], "relaxed_in": "r²SCAN", "before_relaxation": {"source": "a guess, made by putting other elements into another crystal's structure, with its cell estimated from like compounds, by learned potentials and a fit to DFT's volumes", "space_group": "C2/m", "cell": {"a": 10.767, "b": 6.233, "c": 6.269, "beta": 125.17}, "sites": [["Ra", "4i", 0.2515, 0, 0.7588], ["Bi", "2a", 0, 0, 0], ["Cm", "2d", 0, 0.5, 0.5], ["O", "4i", 0.2402, 0, 0.3068], ["O", "8j", 0.0368, 0.2427, 0.7972]]}}, "values": {"formation_energy_eV_per_atom": -2.517, "energy_above_hull_meV_per_atom": 0, "cohesive_energy_eV_per_atom": 5.12, "band_gap_eV": 0.9, "gap_is_direct": false, "least_direct_gap_eV": 1.22, "density_g_per_cm3": 9.77, "volume_Å3_per_atom": 17.06, "magnetic_order": "antiferromagnetic", "kind_of_order_is_decided_in_this_method": true, "net_moment_μB_per_formula_unit": 0.0, "formation_energy_with_spin_orbit_eV_per_atom": -2.468, "band_gap_with_spin_orbit_eV": 0.6, "dimensions_of_bonding": 3, "is_polar": false, "nearest_neighbours_Å": {"Bi–O": 2.12, "Cm–O": 2.29, "Ra–O": 2.92}, "neighbours": {"Ra": "12 O at 2.92 to 3.32 Å [RaO₁₂ cuboctahedron]", "Bi": "6 O at 2.12 Å [BiO₆ octahedron]", "Cm": "6 O at 2.29 Å [CmO₆ octahedron]", "O1": "1 Bi at 2.12 Å, 1 Cm at 2.29 Å and 4 Ra (1 at 2.92, 2 at 3.12 and 1 at 3.32 Å)", "O2": "1 Bi at 2.12 Å, 1 Cm at 2.29 Å and 4 Ra at 3.00 to 3.23 Å"}, "shortest_distances_of_other_pairs_Å": {"Ra–Bi": 3.81, "Ra–Cm": 3.81}, "lowest_mixture_of_other_formulas": [{"formula": "Ra10Bi9CmO30", "space_group": "P-1", "share_of_atoms": 0.556, "formation_energy_eV_per_atom": -2.059, "structure_is_by_analogy": true}, {"formula": "RaCmO3", "space_group": "Imma", "share_of_atoms": 0.444, "formation_energy_eV_per_atom": -3.003, "structure_is_by_analogy": true}], "energy_above_that_mixture_meV_per_atom": -39}, "notes_on_the_results": {"notes": ["Through its 12 O, Ra shares faces with 6 Ra, 4 Bi and 4 Cm, and corners with 12 Ra. Through its 6 O, Bi shares faces with 8 Ra, and corners with 6 Cm. Through its 6 O, Cm shares faces with 8 Ra, and corners with 6 Bi.", "The formation energy is relative to bcc Ra, rhombohedral Bi, antiferromagnetic distorted double hcp Cm and O₂ molecules.", "Another structure of this formula, one built by analogy with a form of Ba₂LuBiO₆, in space group R-3, is level with the crystal, and has nearly the same volume.", "The relaxed crystal is itself among the listed phases, one built by analogy with a form of Ba₂NdBiO₆.", "At its size, the gap in r²SCAN is typically 20 to 40% too narrow, by our tests, and can be under half the real one."]}, "run_times": {"relaxation_and_ground_state": ["r²SCAN single point, 6 runs (10 atoms, spin-polarised): from 31 s (120 k-points, light settings) to 56 s (128 k-points, light settings) on 4 vCPUs (Intel Xeon), summing to 4.6 min.", "r²SCAN single point, 8 runs (spin-polarised): from 11 s (20 atoms, 60 k-points, light settings) to 48 s (20 atoms, 64 k-points, light settings) on 16 vCPUs, summing to 3.2 min.", "r²SCAN relaxation, 2 runs (spin-polarised): 49 s (10 atoms, 5×5×5 k-mesh, 8 steps) and 83 s (20 atoms, 60 k-points, 6 steps) on 16 vCPUs (Intel Xeon).", "r²SCAN single point with band energies, 4 runs (20 atoms, spin-polarised): from 16 s (36 k-points, bands at 12 k-points) to 2.1 min (108 k-points, bands at 224 k-points) on 16 vCPUs, summing to 3.9 min.", "r²SCAN+SOC single point with band energies, 2 runs (20 atoms, 36 k-points): 3.7 min (bands at 12 k-points) and 37 min (with a search for the band edges over many further k-points) on 16 vCPUs (Intel Xeon).", "Together these used 14 vCPU-hours."]}}